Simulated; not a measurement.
{"formula": "Y6AuC3", "space_group": "P2_1/m", "property": "plasma frequency and Fermi velocity", "method": {"name": "r²SCAN", "program": "The DFT code and BoltzTraP2 26.3.1", "known_error": "In our tests on 28 metals, its plasma frequencies missed the measured ones by 13% in the median and were mostly too high, most of all in the magnets Fe and FeSn, at 1.7 and 2.6 times the measured."}, "notes": ["BoltzTraP2 interpolated the bands from 375 irreducible k-points. The sums over the Fermi surface are at 300 K, without spin–orbit coupling. The plasma frequency is Drude's, unscreened. All electrons are taken to have one mean free path λ, which isn't calculated. Correlations that make electrons heavier are left out.", "These are the figures of the magnetic order that is given, and can change much with that order."], "caution": "The crystal's structure or ground state is in some doubt; see the notes after the results.", "structure": {"cell": {"a": 10.849, "b": 3.654, "c": 11.392, "beta": 108.92}, "sites": [["Y", "2e", 0.0368, 0.25, 0.376], ["Y", "2e", 0.2543, 0.25, 0.6705], ["Y", "2e", 0.4422, 0.25, 0.2341], ["Y", "2e", 0.639, 0.25, 0.0525], ["Y", "2e", 0.6799, 0.25, 0.5674], ["Y", "2e", 0.8615, 0.25, 0.8687], ["Au", "2e", 0.1339, 0.25, 0.8912], ["C", "2e", 0.2363, 0.25, 0.2859], ["C", "2e", 0.4647, 0.25, 0.8532], ["C", "2e", 0.8464, 0.25, 0.467]], "relaxed_in": "r²SCAN", "starting_structure": "a calculated one from the Alexandria database"}, "values": {"plasma_frequency_eV": 1.63, "rms_fermi_velocity_1e5_m_per_s": 2.02, "resistivity_times_mean_free_path_1e-16_ohm_m2": 44.5, "lowest_plasma_frequency_eV": 1.02, "highest_plasma_frequency_eV": 2.32, "resistivity_times_mean_free_path_along_best_axis_1e-16_ohm_m2": 27.3, "resistivity_times_mean_free_path_along_worst_axis_1e-16_ohm_m2": 80.4, "spin_polarisation_of_current_percent": 0}, "ground_state": {"method": "r²SCAN", "program": "dft", "energy_above_hull_meV_per_atom": 50, "magnetic_order": "ferromagnetic"}, "notes_on_the_results": {"notes": ["The plasma frequency is 2.32 eV along b, 1.24 at 3° from [10−1] and 1.02 along [101], with a root mean square of 1.63.", "The resistivity times λ is 27.3 × 10⁻¹⁶ Ω m² along b, 54.4 at 3° from [10−1] and 80.4 along [101], with a harmonic mean of 44.5.", "The mean plasma frequency is 1.15 eV for the majority spin and 1.15 eV for the minority spin, which add in squares. In these sums the two spins have 0.31 and 0.22 states per eV and atom, with root-mean-square velocities of 1.87 and 2.21 × 10⁵ m/s. With one relaxation time, the current's spin polarisation is 0%.", "The remaining notes are on the crystal's structure and ground state.", "DFT often gives a metal weak moments that the real one lacks, so this one's may not be real."]}, "run_times": {"this_property": ["r²SCAN single point with band energies, 5 runs (20 atoms, 210 k-points, spin-polarised): from 76 s (bands at 56 k-points) to 2.2 min (bands at 320 k-points) on 16 vCPUs (AMD EPYC), summing to 8.9 min.", "BoltzTraP2, band interpolation and Boltzmann transport, 3 runs (20 atoms): from 3 s (19 bands, 56 irreducible k-points) to 5 s (20 bands, 375 irreducible k-points) on 4 vCPUs (Intel Xeon), summing to 12 s.", "Together these used 2.4 vCPU-hours."]}}